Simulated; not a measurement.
{"formula": "Cu2MnAl", "space_group": "Fm-3m", "property": "relaxed structure and ground state", "method": {"name": "RPBE", "program": "dft", "in_general": "The crystal is relaxed with density functional theory in a plane-wave PAW code, using RPBE, a GGA functional, with spin. DFT starts from a learned potential's guess (PET-MAD or PET-OMat) where that lies near the starting structure, and from the starting structure too where the guess goes far. A few collinear magnetic orders are tried wherever a moment survives, and the relaxation keeps the starting symmetry unless such an order lowers it. All this is at 0 K, for perfectly ordered crystals, without zero-point energy, spin–orbit coupling, a Hubbard U or long-range dispersion forces."}, "structure": {"cell": {"a": 5.999}, "sites": [["Cu", "8c", 0.25, 0.25, 0.25], ["Mn", "4a", 0, 0, 0], ["Al", "4b", 0.5, 0.5, 0.5]], "relaxed_in": "RPBE", "starting_structure": "a measured one from the Crystallography Open Database", "before_relaxation": {"space_group": "Fm-3m", "cell": {"a": 5.95}, "sites": [["Cu", "8c", 0.25, 0.25, 0.25], ["Mn", "4a", 0, 0, 0], ["Al", "4b", 0.5, 0.5, 0.5]]}}, "values": {"volume_Å3_per_atom": 13.49, "density_g_per_cm3": 6.43, "formation_energy_eV_per_atom": -0.153, "band_gap_eV": 0.0, "magnetic_order": "ferromagnetic", "net_spin_moment_μB_per_formula_unit": 3.6, "largest_atomic_spin_moment_μB": 3.49}, "measured": ["Measured at an unlisted temperature: a = 5.950 Å (Wyckoff, The Structure of Crystals, second edition, 1931; COD 5910083). Cells that old were often given in kX units, and so may be 0.2% too short. The relaxed volume is 2.5% larger."], "notes_on_the_results": {"notes": ["Relaxed Cu₂MnAl: space group Fm-3m, 4 atoms in the primitive cell, 13.49 Å³ per atom, 6.43 g/cm³", "Neighbours: Cu has 4 Al at 2.60 Å, 4 Mn at 2.60 Å and 6 Cu at 3.00 Å. Mn has 8 Cu at 2.60 Å and 6 Al at 3.00 Å. Al has 8 Cu at 2.60 Å and 6 Mn at 3.00 Å.", "Formation energy: −0.153 eV per atom, from fcc Cu (space group Fm-3m), α-Mn (space group I-43m, taken as ferrimagnetic, unlike the real metal) and fcc Al (space group Fm-3m).", "Magnetism: ferromagnetic, with a net moment of 3.60 μB per formula unit (μ₀M = 0.777 T). The moments within atomic spheres, whose radii are about 0.4 of each atom's shortest bond and so grow with it, are Cu 0.04, Mn 3.49, Al −0.06 μB.", "This is the lowest state found from five collinear starts. On the structure relaxed from parallel spins, rougher runs with fewer k-points give the states these energies in meV per Mn, by the share of Mn–Mn pairs that are opposed: parallel, 0; 1/3 at 4.24 Å and 1/3 at 6.00 Å, +63; 2/3 at 4.24 Å and none at 6.00 Å, +120; half at 4.24 Å and all at 6.00 Å, +179. With each relaxed and with the full k-points, the best other state of short period lies 102 meV per Mn higher. An order that turns over less often, as with two layers up and two down, or unevenly, as with one spin in four, lies closer to parallel spins, at +63 meV per Mn in the rougher runs, but isn't counted as the best other state. The list leaves out further states, from +200 up.", "Band gap (RPBE): none, so it is a metal. The density of states at the Fermi level, averaged over about 0.1 eV, is 0.34 per eV per atom. Its spin polarisation is 3%, in favour of the minority spin."]}, "run_times": {"this_calculation": ["RPBE single point, 8 runs (spin-polarised): from 3 s (4 atoms, 6×6×6 k-mesh) to 11 s (16 atoms, 216 k-points, light settings) on 4 vCPUs (AMD EPYC), summing to 52 s.", "RPBE relaxation, 3 runs (spin-polarised): from 5 s (4 atoms, 9×9×9 k-mesh, 5 steps) to 12 s (8 atoms, 392 k-points, 6 steps) on 4 vCPUs (AMD EPYC), summing to 27 s.", "RPBE relaxation (8 atoms, 768 k-points, spin-polarised, 4 steps): 6 s on 16 vCPUs (AMD EPYC).", "RPBE single point with band energies (4 atoms, 16×16×16 k-mesh, bands at 145 k-points, spin-polarised): 12 s on 4 vCPUs (AMD EPYC).", "Together these used 7.7 vCPU-minutes."]}}